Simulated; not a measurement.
{"reaction": "CoCl2(tmeda) + H2 → CoHCl(tmeda) + HCl", "what": "Exchange of Cl in dichloro(tetramethylethylenediamine)cobalt with H2, in the gas", "ligands": {"tmeda": "tetramethylethylenediamine"}, "about": "Each species is calculated as one uncharged molecule in vacuum, in its lowest form found, whatever its form in a real solid, liquid or vapour. Molecules are chosen to fill series, and some have never been made.", "series": ["Exchange of Cl in CoCl2(tmeda) with a co-reactant, in the gas"], "method": {"program": "Our DFT code, in Gaussian basis sets, with all electrons and scalar relativity (X2C).", "structures": "Shapes, conformers and spins were searched with the learned potential OrbMol-v2. The lowest few of each spin were then relaxed in PBE0-D3(BJ), which also gave the harmonic vibrations. That used x2c-TZVPPall on C and H, and the energies' basis on other atoms.", "energies": "Single points on those structures, each with a search for lower electronic states, in x2c-TZVPPall (quadruple zeta from K on) with added diffuse functions, and with no counterpoise correction. Open shells are unrestricted, and so is a singlet where that lowers it. Each species has the spin that is lowest in ωB97M-V, which is the main method. ωB97M(2) is a double hybrid. Its second-order term can fail badly for a partly filled d shell, above all in the first row.", "CCSD(T)": "On restricted Hartree–Fock orbitals, in x2c-TZVPPall, plus MP2's change on going to x2c-QZVPPall with added diffuse functions. Hf to Hg instead have cc-pwCVTZ-PP and cc-pwCVQZ-PP, with core potentials. The valence is correlated, with any shells just under it, and the rest is frozen. It isn't extrapolated to a complete basis.", "ωB97M-V in PySCF": "A repeat in a second code, PySCF, on the same structures, in def2-TZVPPD, which has core potentials beyond Kr and otherwise no relativity.", "thermal_terms": "An ideal gas at 1 bar, of rigid rotors with PBE0-D3(BJ)'s unscaled harmonic vibrations. The entropy of modes under about 100 cm⁻¹ is damped by Grimme's formula. Only one conformer counts, so entropies and free energies of floppy molecules are rough. All the methods share these terms, and the spin–orbit shift.", "charges_and_bond_orders": "Intrinsic charges and spin populations come from our DFT code's own form of intrinsic atomic orbitals, and bond orders are Wiberg–Mayer indices in similar orbitals.", "spin_orbit_coupling": "Only degenerate radicals' first-order lowering is counted, from their PBE0 orbitals, or for a free atom from our DFT code's built-in PBE atom."}, "check_against_measurements": "This reaction counts as unchecked, as the check had too few cases like it. On 30 measured exchange enthalpies (nearly all the mean, per ligand, of replacing all of a centre's halides, methyls or hydrides with HF or water), ωB97M-V is off by a mean of 5 kJ/mol (11%), and passes the marks that were set beforehand.", "check_of_the_search": "Of 139 random reactions that were searched again, with 2.5 times the effort and other random starts, 0 of 263 species and 2 of 32 saddles came out over 4 kJ/mol lower. The largest fall in a barrier was 41 kJ/mol (13%). The reaction enthalpies moved by a mean of 0.1 kJ/mol (0.04%). That leaves out 1 whose repeat hadn't ended.", "products_less_reactants": {"enthalpy_at_298_K_kJ_per_mol": {"ωB97M-V": 166.8, "PBE0-D3(BJ)": 166.9, "r²SCAN-D4": 169.4, "ωB97M(2)": 166.9, "CCSD(T)": 166.7, "ωB97M-V in PySCF": 168.5}, "agreement": "The 6 values agree on its sign. They span 3 kJ/mol, or 2% of ωB97M-V's.", "its_parts_kJ_per_mol": {"ωB97M-V electronic energy": 167.3, "spin–orbit shift": 0.0, "PBE0-D3(BJ) zero-point energy": 2.6, "heating to 298 K": -3.1}, "PBE0-D3(BJ)_entropy_at_298_K_J_per_mol_K": 36, "ωB97M-V_Gibbs_energy_at_1_bar_kJ_per_mol": {"298 K": 156, "500 K": 148, "700 K": 141}, "D3(BJ)_dispersion's_part_of_PBE0's_value_kJ_per_mol": 7.5}, "barrier": {"path": "One step, in the reactant's spin, in which one molecule of the co-reactant binds to the centre, and passes a hydrogen to the leaving ligand's donor atom. No other mechanism was searched, and one may be faster. Oxidative addition followed by reductive elimination, a common path on a centre with d electrons to spare, wasn't searched.", "search": "It's the lowest found in 24 tries with the learned potential OrbMol-v2, refined in ωB97M-V. Only the potential's own saddle, which lies close by, was followed downhill to both sides.", "check_against_measurements": "This kind of step is unchecked, as the check had no such case. A check on 9 measured activation energies (of β-hydride elimination from alkyls of B, Al and Ga, and of the decay of SiH4, Si2H6 and GeH4) missed its marks, as only 5 gave a saddle in PBE0. With ωB97M-V added for such saddles, 9 of the same cases give one, and ωB97M-V is off by a mean of 10 kJ/mol (6.3%), and most on Si2H6, whose saddle lies under its products. Its changes between like molecules are 83% off, and too few are clear for a verdict.", "notes": ["PBE0-D3(BJ) gave no saddle here that could be followed down to both sides, so for this barrier the structures and vibrations of the saddle and the reactants are ωB97M-V's.", "In enthalpy the saddle lies below the separate products, so parting those takes more than this barrier."], "from_the_separate_reactants_to_the_saddle_without_tunnelling": {"enthalpy_at_298_K_kJ_per_mol": {"ωB97M-V": 123.7, "PBE0-D3(BJ)": 103.8, "r²SCAN-D4": 101.1, "ωB97M(2)": 123.9, "CCSD(T)": 122.0, "ωB97M-V in PySCF": 124.6}, "agreement": "The 6 values agree on its sign. They span 24 kJ/mol, or 19% of ωB97M-V's.", "its_parts_kJ_per_mol": {"ωB97M-V electronic energy": 126.9, "spin–orbit shift": 0.0, "ωB97M-V zero-point energy": 4.1, "heating to 298 K": -7.2}, "ωB97M-V_entropy_at_298_K_J_per_mol_K": -115, "ωB97M-V_Gibbs_energy_at_1_bar_kJ_per_mol": {"298 K": 158, "500 K": 182, "700 K": 207}, "D3(BJ)_dispersion's_part_of_PBE0's_value_kJ_per_mol": -5.0}, "saddle_in_ωB97M-V_with_PBE0's_charges_and_orders": {"imaginary_wavenumber_cm⁻¹": 380, "breaking": [{"bond": "H–H", "length_Å": 1.067, "order": 0.41}, {"bond": "Co–Cl", "length_Å": 3.502, "order": 0.09}], "forming": [{"bond": "Cl–H", "length_Å": 1.517, "order": 0.5}, {"bond": "Co–H", "length_Å": 1.654, "order": 0.33}], "moving_hydrogen's_intrinsic_charge_e": 0.14, "centre's_intrinsic_charge_e": 1.14, "atoms_Å": "Co 0.000 0.000 0.000; Cl -2.999 0.182 -1.798; Cl 1.469 0.352 1.606; C -1.785 -2.454 0.277; N -0.421 -2.065 -0.124; C 0.543 -2.818 0.697; C -0.221 -2.331 -1.565; C 1.050 -1.667 -2.072; N 1.019 -0.204 -1.852; C 2.389 0.329 -1.765; C 0.311 0.468 -2.957; H -1.929 -3.531 0.142; H -2.512 -1.909 -0.319; H -1.928 -2.209 1.327; H 0.433 -3.893 0.516; H 0.359 -2.603 1.745; H 1.563 -2.512 0.483; H -0.176 -3.410 -1.750; H -1.091 -1.934 -2.091; H 1.918 -2.065 -1.548; H 1.187 -1.889 -3.135; H 2.940 0.122 -2.688; H 2.903 -0.112 -0.915; H 2.345 1.404 -1.610; H 0.222 1.529 -2.733; H 0.868 0.342 -3.891; H -0.692 0.068 -3.068; H -1.296 1.027 -0.049; H -1.977 0.645 -0.776"}}, "rates": {"method": "Transition-state theory for this one path, with no tunnelling or recrossing, for a free precursor molecule in 100 Pa of the co-reactant. It's capped where the step or its reverse would outrun the collisions of hard spheres 5 Å across. Oxidative addition followed by reductive elimination, a common path on a centre with d electrons to spare, wasn't searched. It's the forward rate alone, in the high-pressure limit, so a small molecule at a reactor's pressure can be far slower, and a surface far faster. The rates aren't checked against measurements, and an error of 10 kJ/mol changes one 8-fold at 300 °C. The methods share their entropies, whose error can be tenfold too, and isn't in the spread.", "200 °C": {"log10_of_the_rate_per_s": {"ωB97M-V": -9.8, "PBE0-D3(BJ)": -9.7, "r²SCAN-D4": -10.0, "ωB97M(2)": -9.8, "CCSD(T)": -9.7}, "spread_across_methods_in_powers_of_ten": 0.3, "in_ωB97M-V": {"set_by": "the saddle", "ΔH_kJ_per_mol": 122, "log10_of_the_prefactor_of_exp(−ΔH/RT)_per_s": 3.6}}, "300 °C": {"log10_of_the_rate_per_s": {"ωB97M-V": -7.4, "PBE0-D3(BJ)": -6.5, "r²SCAN-D4": -6.7, "ωB97M(2)": -7.4, "CCSD(T)": -7.2}, "spread_across_methods_in_powers_of_ten": 0.9, "in_ωB97M-V": {"set_by": "the saddle", "ΔH_kJ_per_mol": 121, "log10_of_the_prefactor_of_exp(−ΔH/RT)_per_s": 3.6}}, "400 °C": {"log10_of_the_rate_per_s": {"ωB97M-V": -5.7, "PBE0-D3(BJ)": -4.3, "r²SCAN-D4": -4.5, "ωB97M(2)": -5.7, "CCSD(T)": -5.5}, "spread_across_methods_in_powers_of_ten": 1.4, "in_ωB97M-V": {"set_by": "the saddle", "ΔH_kJ_per_mol": 121, "log10_of_the_prefactor_of_exp(−ΔH/RT)_per_s": 3.7}}}, "species": [{"species": "CoCl2(tmeda)", "name": "dichloro(tetramethylethylenediamine)cobalt", "formula": "C6H16Cl2CoN2", "spin": "quartet", "⟨S²⟩_in_ωB97M-V": 3.757, "spins_tried": ["doublet", "quartet"], "starts_relaxed": {"by the learned potential": 46, "by DFT, until clearly higher": 3}, "in_PBE0-D3(BJ)": {"bonds_to_the_centre": [{"ligand": "Cl", "count": 2, "distances_Å": {"Co–Cl": 2.201}, "bond_order": 0.48, "relaxed_force_constant_N_per_m": 162, "ligand's_intrinsic_charge_e": -0.7}, {"ligand": "tmeda", "count": 1, "binds": "by 2 of its 2 possible donor atoms", "distances_Å": {"Co–N": [2.127, 2.128]}, "sum_of_those_bonds'_orders": 0.47, "ligand's_intrinsic_charge_e": 0.23}], "angles_degrees": {"Cl–Co–Cl": [131], "Cl–Co–N": [107, 108], "N–Co–N": [87]}, "centre's_charge_e": {"intrinsic": 1.18, "Bader": 1.18}, "centre's_intrinsic_spin_population": 2.68, "dipole_moment_D": 8.48, "highest_filled_level_eV": -6.47, "orbital_gap_eV": 5.11, "zero_point_energy_kJ_per_mol": 602.7, "entropy_at_298_K_J_per_mol_K": 511, "strongest_harmonic_infrared_bands_[cm⁻¹,km/mol]": [[393, 78], [1496, 102], [1502, 44], [3016, 193], [3028, 98]], "atoms_Å": "Co 0.000 0.000 0.000; Cl -1.974 0.817 -0.529; Cl 1.358 0.502 1.657; C -1.519 -2.591 0.071; N -0.146 -2.120 -0.114; C 0.728 -2.763 0.870; C 0.309 -2.389 -1.485; C 1.498 -1.525 -1.857; N 1.171 -0.094 -1.773; C 2.393 0.705 -1.671; C 0.399 0.340 -2.940; H -1.589 -3.672 -0.101; H -2.182 -2.060 -0.609; H -1.837 -2.374 1.089; H 0.708 -3.853 0.745; H 0.392 -2.503 1.871; H 1.749 -2.401 0.772; H 0.567 -3.449 -1.607; H -0.527 -2.182 -2.155; H 2.325 -1.713 -1.170; H 1.847 -1.785 -2.864; H 3.034 0.554 -2.549; H 2.931 0.435 -0.764; H 2.127 1.758 -1.603; H 0.131 1.388 -2.821; H 0.986 0.211 -3.857; H -0.530 -0.219 -3.016"}}, {"species": "H2", "name": "hydrogen", "formula": "H2", "smiles": "[H][H]", "spin": "singlet"}, {"species": "CoHCl(tmeda)", "name": "chlorohydrido(tetramethylethylenediamine)cobalt", "formula": "C6H17ClCoN2", "spin": "quartet", "⟨S²⟩_in_ωB97M-V": 3.758, "spins_tried": ["doublet", "quartet"], "electronic_energies_of_other_low_spins_over_this_one_kJ_per_mol": {"doublet": {"ωB97M-V": 49.7, "PBE0-D3(BJ)": 56.8, "r²SCAN-D4": 29.1, "ωB97M(2)": 1.1}}, "starts_relaxed": {"by the learned potential": 82, "by DFT, until clearly higher": 4}, "in_PBE0-D3(BJ)": {"bonds_to_the_centre": [{"ligand": "H", "count": 1, "distances_Å": {"Co–H": 1.593}, "bond_order": 0.65, "relaxed_force_constant_N_per_m": 168, "ligand's_intrinsic_charge_e": -0.51}, {"ligand": "Cl", "count": 1, "distances_Å": {"Co–Cl": 2.228}, "bond_order": 0.42, "relaxed_force_constant_N_per_m": 142, "ligand's_intrinsic_charge_e": -0.73}, {"ligand": "tmeda", "count": 1, "binds": "by 2 of its 2 possible donor atoms", "distances_Å": {"Co–N": [2.145, 2.157]}, "sum_of_those_bonds'_orders": 0.41, "ligand's_intrinsic_charge_e": 0.19}], "angles_degrees": {"Cl–Co–H": [129], "Cl–Co–N": [104, 105], "H–Co–N": [111, 112], "N–Co–N": [86]}, "centre's_charge_e": {"intrinsic": 1.05, "Bader": 1.03}, "centre's_intrinsic_spin_population": 2.69, "dipole_moment_D": 7.86, "highest_filled_level_eV": -5.81, "orbital_gap_eV": 4.92, "zero_point_energy_kJ_per_mol": 613.7, "entropy_at_298_K_J_per_mol_K": 490, "strongest_harmonic_infrared_bands_[cm⁻¹,km/mol]": [[433, 112], [444, 99], [1712, 321], [3007, 234], [3022, 96]], "atoms_Å": "Co 0.000 0.000 0.000; H -0.213 0.945 -1.265; Cl 1.877 -0.500 1.090; C -0.058 -3.006 -0.336; N -0.993 -1.887 -0.234; C -1.851 -1.850 -1.415; C -1.776 -1.986 1.003; C -2.446 -0.671 1.348; N -1.462 0.404 1.534; C -0.864 0.342 2.867; C -2.081 1.712 1.330; H 0.631 -2.980 0.506; H 0.525 -2.903 -1.250; H -0.592 -3.965 -0.361; H -2.512 -0.986 -1.386; H -2.454 -2.765 -1.492; H -1.229 -1.751 -2.303; H -1.088 -2.272 1.799; H -2.533 -2.778 0.924; H -3.119 -0.373 0.543; H -3.062 -0.794 2.249; H -1.628 0.503 3.640; H -0.378 -0.618 3.023; H -0.093 1.105 2.951; H -2.899 1.881 2.043; H -2.459 1.784 0.312; H -1.329 2.488 1.465"}}, {"species": "HCl", "name": "hydrogen chloride", "formula": "HCl", "smiles": "Cl", "spin": "singlet"}], "run_times": ["search over shapes, conformers and spins, with the learned potential OrbMol-v2, 4 runs (2 to 27 atoms): 9 to 606 s each on 4 vCPUs (AMD EPYC).", "PBE0-D3(BJ) relaxations and vibrations, in our DFT code, 2 runs (27 atoms): 977 to 1,412 s each on 16 vCPUs (AMD EPYC).", "single points in four functionals, with PBE0's charges and bond orders, in our DFT code, 5 runs (27 to 29 atoms): 304 to 668 s each on 16 vCPUs (AMD EPYC).", "PBE0-D3(BJ) relaxations and vibrations, in our DFT code, 2 runs (2 atoms): 3 to 4 s each on 4 vCPUs (AMD EPYC).", "single points in four functionals, with PBE0's charges and bond orders, in our DFT code, 3 runs (2 atoms): 7 to 10 s each on 4 vCPUs (AMD EPYC).", "CCSD(T) in a triple-zeta basis, and MP2 in a quadruple-zeta one, in our DFT code, 4 runs (27 to 29 atoms): 186 to 471 s each on one H200.", "CCSD(T) in a triple-zeta basis, and MP2 in a quadruple-zeta one, in our DFT code, 3 runs (2 atoms): 3 s each on 4 vCPUs (AMD EPYC).", "search for the saddle point, with the learned potential OrbMol-v2 (29 atoms): 620 s on 4 vCPUs (AMD EPYC).", "PBE0-D3(BJ) saddle search and vibrations, in our DFT code (29 atoms): 2,495 s on 16 vCPUs (AMD EPYC).", "ωB97M-V saddle search, relaxations and vibrations, in our DFT code (27 atoms): 1,833 s on 16 vCPUs (AMD EPYC)."]}